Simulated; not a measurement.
{"material": "amorphous SiO₂/largely crystalline HfO₂ with an oxide layer of Al, at 3.6×10¹⁴ cations/cm²", "family": "thinner and thicker dipole layers between amorphous silica and largely crystalline hafnia", "design": {"dopant": "Al", "codopant": null, "share": 50, "cations": 4}, "added_cations_1e14_per_cm2": {"Al": 3.63}, "method": "Learned potentials made this structure. NEP89 quenched the two films, and PET-MAD relaxed them, and then, with every mass set to 25 u, melted the middle of the stack at 5000 K, held it at 3200 K for 4.5 ps, cooled it to 1400 K in 9 ps and then to 100 K, and relaxed it. r²SCAN at 500 eV (PAW, Γ point, dipole correction) then relaxed it for up to 12 steps, towards 0.12 eV/Å. Atoms tagged 0 stayed where the potentials put them, and those tagged 2 moved as one body. The undoped stacks' and crystalline oxides' values were calculated beforehand in the DFT code, with the same PAW files. A threshold shift is the vacuum step of a blank, which is the same stack with a layer of HfO₂, less this stack's. The blank's layer has as many cations as this one. What HSE06 adds to the blank is taken from a blank with eight. No cell was tested for whether bonds still join the silica to the hafnia.", "check_against_measurements": "At this dose the method failed its check. With La, Al and Y, mean shifts from the blank were 0.165 V off, where predicting no shift gives 0.166, though the three came out in the measured order. From the stack with no layer, which wasn't the check's zero, they were 0.05 V off. The measured values were interpolated or scaled from other doses, and the other elements and quantities are unchecked at this one. Measured with Al alone, in other stacks: +40 mV for each 10¹⁴/cm² (Suarez-Segovia et al., IEEE Electron Device Letters), and +0.12 V for 0.56 nm of its oxide (Zheng et al., IEEE Transactions on Electron Devices, 2022).", "limits": "There is no silicon channel, gate metal or fixed charge, and the layer was put at the interface by hand. The potentials have no explicit long-range electrostatics. PET-MAD's energies favour large dipoles more than r²SCAN's do, so it probably exaggerates differences between layers. The slab's free faces can set its gap. The melt's height is fixed by an assumed volume for each oxide, which the added thickness mostly repeats.", "note": "This is one small glass. Its step scatters from glass to glass by 0.6 to 1.2 V, depending on the layer, so only the mean of many is a prediction. A state's shares are as the DFT code divides it among the atoms, and another division would give other shares.", "zero_of_the_shifts": "The blank only adds HfO₂ to HfO₂, which should shift nothing, yet its vacuum step lies 0.21 ± 0.05 V from that of the stack with no layer, for an unknown cause. So the zero of these shifts is unsure by about that much, and those from the blank were mostly more negative than the measured ones.", "threshold_shift_of_all_cells_V": {"mean": 0.254, "standard_error": 0.081, "cells": 128, "mean_from_the_stack_with_no_layer": 0.468}, "r2SCAN": {"vacuum_step_hafnia_less_silica_eV": -2.327, "slab_gap_eV": 3.412, "highest_filled_state_shares": {"O": 0.97, "Si": 0.03, "Hf": 0.0, "Al": 0.0}, "lowest_empty_state_shares": {"O": 0.46, "Si": 0.0, "Hf": 0.53, "Al": 0.0}, "threshold_shift_V": 0.905, "largest_force_left_eV_per_angstrom": 0.094, "dopants": {"Al": {"effective_coordination_number": 4.45, "oxygen_bond_angstrom": 1.816, "share_of_its_oxygens_on_Si": 0.27, "share_of_its_oxygens_on_Hf": 0.67}}, "Si_O_Si_bridges": 42, "oxygens_on_one_Si": 12, "O_O_bonds": 0}, "HSE06_on_that_structure": {"vacuum_step_hafnia_less_silica_eV": -2.491, "slab_gap_eV": 4.48}, "structure_from_the_learned_potentials": {"cell_angstrom": [10.5, 10.5, 28.0], "elements": "O Si Si Si O O O Si O O O O O O O Si O O Si Si O O Si O O Si O O Si O Si O Si O Si O O O Si O O O O O Si Si O O O Si O O O O Si O O Si O O O O O Si O Si O Si Si Si O O O O Hf O O O Hf Hf O Hf O Hf Hf O O Hf O O O O Hf O O O O Hf Hf O O O Hf O O Hf O O O O Hf O Hf Hf O O Hf Hf Hf O O O O O O O O O Hf O O Hf Hf Hf Hf O O O O Hf O O O O Al O Al Al O Al O O O O", "tags": "0001010110010101001110110111000101111000000100001001010101111010110001011212121111122222121211121222222211212221121212112122121111212212112221111111111111", "positions_angstrom": [[7.743, 0.365, 5.816], [9.655, 6.299, 8.434], [7.18, 1.645, 6.691], [8.682, 6.849, 11.376], [1.966, 5.513, 6.018], [2.429, 3.379, 9.912], [10.245, 7.582, 7.649], [2.282, 9.673, 10.591], [2.359, 0.787, 10.909], [6.762, 8.245, 5.621], [7.498, 1.3, 8.269], [9.374, 2.574, 13.262], [8.402, 5.485, 7.784], [3.945, 9.045, 13.809], [0.429, 5.288, 8.356], [10.223, 9.384, 12.348], [3.124, 0.401, 7.042], [3.268, 7.054, 7.78], [0.297, 9.667, 15.531], [5.266, 3.373, 12.442], [7.118, 6.875, 10.97], [9.973, 4.476, 6.064], [5.684, 6.228, 11.257], [5.019, 7.082, 12.445], [5.882, 6.712, 7.608], [1.672, 6.505, 14.006], [6.953, 0.507, 13.066], [6.985, 10.348, 10.438], [1.796, 0.036, 7.912], [5.55, 1.588, 6.491], [4.544, 6.226, 8.366], [0.998, 9.075, 11.392], [3.195, 3.532, 8.458], [9.428, 6.713, 9.95], [9.517, 1.915, 11.81], [9.681, 0.311, 11.863], [0.139, 6.956, 14.162], [1.057, 1.199, 8.806], [6.973, 10.341, 8.818], [4.412, 6.795, 5.482], [4.245, 4.676, 7.984], [9.366, 8.758, 5.63], [4.045, 2.17, 8.567], [5.834, 4.675, 11.671], [7.913, 9.271, 6.21], [8.308, 4.665, 6.386], [7.144, 5.593, 5.583], [2.264, 9.379, 8.957], [9.101, 4.521, 15.048], [2.872, 6.86, 6.202], [5.365, 10.351, 8.46], [4.735, 6.363, 9.946], [7.734, 9.245, 7.859], [3.573, 8.918, 11.196], [6.051, 6.814, 5.997], [0.257, 2.525, 10.975], [7.751, 3.126, 6.36], [6.874, 1.084, 11.53], [5.864, 10.055, 16.003], [0.051, 9.602, 13.938], [1.273, 4.871, 13.741], [1.903, 3.441, 7.446], [8.977, 5.61, 12.356], [0.908, 4.65, 6.923], [1.438, 2.129, 14.123], [3.743, 8.056, 12.558], [0.64, 10.018, 6.941], [0.274, 8.526, 6.45], [4.538, 0.976, 7.609], [1.553, 2.006, 10.159], [1.712, 7.989, 5.812], [5.532, 2.024, 11.562], [6.281, 5.405, 16.514], [2.166, 5.743, 20.697], [10.463, 2.128, 18.29], [10.139, 2.248, 20.49], [8.0, 2.18, 15.882], [2.167, 9.244, 20.7], [7.271, 2.315, 18.077], [5.266, 5.641, 18.221], [4.391, 1.323, 14.776], [9.982, 5.422, 18.366], [10.319, 0.634, 16.058], [3.632, 9.242, 22.097], [6.297, 0.5, 20.995], [7.412, 2.251, 20.698], [4.884, 5.749, 20.513], [6.297, 7.497, 20.996], [8.847, 3.719, 18.098], [4.927, 0.496, 22.47], [3.595, 0.886, 17.086], [7.743, 4.0, 22.514], [9.422, 8.701, 18.372], [6.207, 3.931, 18.913], [0.954, 3.948, 18.939], [7.409, 9.249, 20.7], [3.752, 3.574, 12.852], [3.632, 2.242, 22.097], [8.889, 2.248, 22.078], [10.182, 7.498, 22.445], [7.741, 0.5, 22.513], [10.138, 5.747, 20.49], [3.631, 5.743, 22.095], [4.884, 9.248, 20.514], [0.897, 7.597, 18.81], [10.262, 2.371, 15.028], [2.484, 7.492, 22.514], [8.785, 1.081, 18.443], [2.484, 3.993, 22.513], [4.928, 7.494, 22.471], [1.053, 0.493, 20.978], [8.064, 2.115, 11.121], [3.788, 9.92, 15.532], [1.052, 3.993, 20.976], [1.865, 9.363, 15.896], [2.484, 0.492, 22.518], [7.189, 4.071, 15.401], [8.889, 5.747, 22.078], [2.148, 7.423, 17.111], [0.746, 3.071, 16.679], [10.183, 3.994, 22.446], [10.158, 8.575, 16.546], [10.18, 0.497, 22.446], [4.928, 3.996, 22.472], [7.67, 9.276, 17.786], [4.885, 2.25, 20.514], [3.42, 3.218, 18.028], [3.085, 3.787, 15.635], [3.487, 1.546, 18.923], [5.932, 7.42, 18.829], [2.167, 2.241, 20.7], [5.78, 9.301, 17.986], [1.052, 7.494, 20.976], [8.888, 9.247, 22.078], [6.398, 1.13, 14.838], [7.411, 5.748, 20.699], [3.323, 5.81, 17.754], [3.971, 8.578, 17.167], [7.742, 7.497, 22.512], [6.297, 3.998, 20.996], [10.138, 9.247, 20.49], [8.737, 6.912, 18.421], [1.459, 0.838, 18.874], [6.222, 3.243, 13.852], [9.925, 5.41, 13.768], [0.892, 5.688, 16.985], [4.048, 2.438, 16.23], [2.128, 4.324, 17.179], [5.812, 2.653, 16.524], [2.454, 3.516, 13.966], [9.109, 8.253, 12.072], [2.446, 7.088, 12.723], [2.585, 6.769, 15.286], [5.807, 0.729, 18.812]]}, "structure_after_r2SCAN": {"cell_angstrom": [10.5, 10.5, 28.0], "elements": "O Si Si Si O O O Si O O O O O O O Si O O Si Si O O Si O O Si O O Si O Si O Si O Si O O O Si O O O O O Si Si O O O Si O O O O Si O O Si O O O O O Si O Si O Si Si Si O O O O Hf O O O Hf Hf O Hf O Hf Hf O O Hf O O O O Hf O O O O Hf Hf O O O Hf O O Hf O O O O Hf O Hf Hf O O Hf Hf Hf O O O O O O O O O Hf O O Hf Hf Hf Hf O O O O Hf O O O O Al O Al Al O Al O O O O", "tags": "0001010110010101001110110111000101111000000100001001010101111010110001011212121111122222121211121222222211212221121212112122121111212212112221111111111111", "positions_angstrom": [[7.743, 0.365, 5.816], [9.655, 6.299, 8.434], [7.18, 1.645, 6.691], [8.74, 6.793, 11.384], [1.966, 5.513, 6.018], [2.447, 3.371, 9.918], [10.245, 7.582, 7.649], [2.346, 9.646, 10.581], [2.421, 0.762, 10.886], [6.762, 8.245, 5.621], [7.498, 1.3, 8.269], [9.452, 2.51, 13.253], [8.402, 5.485, 7.784], [4.052, 8.938, 13.733], [0.429, 5.288, 8.356], [10.292, 9.324, 12.333], [3.124, 0.401, 7.042], [3.268, 7.054, 7.78], [0.459, 9.538, 15.502], [5.38, 3.294, 12.388], [7.178, 6.819, 10.979], [9.973, 4.476, 6.064], [5.75, 6.148, 11.219], [5.08, 6.955, 12.44], [5.882, 6.712, 7.608], [1.787, 6.382, 13.926], [7.076, 0.412, 13.019], [7.036, 10.285, 10.425], [1.796, 0.036, 7.912], [5.55, 1.588, 6.491], [4.544, 6.226, 8.366], [1.085, 9.035, 11.41], [3.195, 3.532, 8.458], [9.478, 6.695, 9.96], [9.577, 1.854, 11.795], [9.747, 0.252, 11.858], [0.265, 6.836, 14.134], [1.057, 1.199, 8.806], [6.973, 10.341, 8.818], [4.412, 6.795, 5.482], [4.245, 4.676, 7.984], [9.366, 8.758, 5.63], [4.045, 2.17, 8.567], [5.918, 4.581, 11.574], [7.913, 9.271, 6.21], [8.308, 4.665, 6.386], [7.144, 5.593, 5.583], [2.264, 9.379, 8.957], [9.258, 4.402, 15.044], [2.872, 6.86, 6.202], [5.365, 10.351, 8.46], [4.769, 6.346, 9.944], [7.734, 9.245, 7.859], [3.648, 8.869, 11.148], [6.051, 6.814, 5.997], [0.312, 2.488, 10.987], [7.751, 3.126, 6.36], [6.95, 1.013, 11.502], [6.036, 9.892, 15.926], [0.112, 9.517, 13.93], [1.387, 4.75, 13.662], [1.903, 3.441, 7.446], [9.046, 5.548, 12.358], [0.908, 4.65, 6.923], [1.549, 2.003, 14.046], [3.823, 7.962, 12.479], [0.64, 10.018, 6.941], [0.274, 8.526, 6.45], [4.538, 0.976, 7.609], [1.597, 1.982, 10.152], [1.712, 7.989, 5.812], [5.6, 1.929, 11.526], [6.422, 5.241, 16.442], [2.358, 5.518, 20.612], [10.627, 1.9, 18.194], [10.332, 2.023, 20.406], [8.156, 2.031, 15.819], [2.359, 9.019, 20.615], [7.446, 2.108, 17.988], [5.419, 5.427, 18.15], [4.547, 1.184, 14.703], [10.157, 5.204, 18.281], [10.498, 0.499, 16.069], [3.825, 9.017, 22.013], [6.489, 0.274, 20.911], [7.604, 2.026, 20.614], [5.077, 5.524, 20.429], [6.489, 7.272, 20.911], [9.031, 3.49, 18.071], [5.12, 0.271, 22.386], [3.738, 0.745, 17.001], [7.935, 3.774, 22.43], [9.599, 8.504, 18.32], [6.385, 3.716, 18.832], [1.148, 3.751, 18.854], [7.602, 9.024, 20.616], [3.877, 3.505, 12.829], [3.825, 2.017, 22.013], [9.082, 2.023, 21.994], [10.374, 7.273, 22.36], [7.934, 0.276, 22.428], [10.33, 5.522, 20.406], [3.824, 5.518, 22.011], [5.076, 9.023, 20.43], [1.087, 7.396, 18.749], [10.396, 2.225, 14.979], [2.677, 7.267, 22.429], [8.953, 0.857, 18.368], [2.677, 3.768, 22.429], [5.12, 7.269, 22.386], [1.245, 0.268, 20.894], [8.13, 2.055, 11.106], [3.954, 9.775, 15.46], [1.245, 3.768, 20.891], [2.034, 9.246, 15.802], [2.676, 0.267, 22.434], [7.338, 3.937, 15.321], [9.082, 5.522, 21.993], [2.306, 7.259, 17.016], [0.89, 2.921, 16.611], [10.375, 3.769, 22.362], [10.392, 8.405, 16.517], [10.372, 0.272, 22.361], [5.12, 3.771, 22.387], [7.863, 9.038, 17.659], [5.078, 2.025, 20.43], [3.606, 3.064, 17.974], [3.207, 3.621, 15.578], [3.66, 1.379, 18.834], [6.103, 7.2, 18.744], [2.36, 2.016, 20.615], [5.977, 9.078, 17.877], [1.244, 7.269, 20.891], [9.081, 9.022, 21.994], [6.547, 0.988, 14.795], [7.604, 5.523, 20.614], [3.484, 5.649, 17.672], [4.137, 8.41, 17.074], [7.935, 7.272, 22.428], [6.489, 3.773, 20.912], [10.33, 9.022, 20.406], [8.941, 6.714, 18.395], [1.645, 0.642, 18.794], [6.364, 3.154, 13.77], [10.039, 5.294, 13.734], [1.06, 5.516, 16.909], [4.203, 2.288, 16.146], [2.284, 4.158, 17.125], [5.963, 2.49, 16.44], [2.565, 3.395, 13.907], [9.174, 8.195, 12.085], [2.511, 7.014, 12.641], [2.731, 6.622, 15.191], [6.014, 0.504, 18.717]]}, "run_times": ["melt and quench of 2 cells with the learned potential PET-MAD, 64 runs (154 atoms): 1,910 to 7,190 s each on 4 vCPUs (AMD EPYC, Intel Xeon).", "r²SCAN relaxation, 128 runs (154 atoms): 103 to 840 s each on 16 vCPUs (AMD EPYC, Intel Xeon).", "HSE06 single point, 4 runs (154 atoms): 361 to 595 s each on 16 vCPUs (AMD EPYC)."]}